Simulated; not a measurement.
{"subject": "Si with Sn on 0.463% of the Si sites (2.3×10²⁰ cm⁻³)", "series": ["Dopants on 0.463% of the Si sites of Si (2.3×10²⁰ cm⁻³)", "Sn in Si"], "host": {"name": "Si", "space_group": "Fd-3m", "conventional_vectors_ang": {"a": [5.444, 0.0, 0.0], "b": [0.0, 5.444, 0.0], "c": [0.0, 0.0, 5.444]}, "about": "Its lattice was relaxed beforehand in our DFT code, with r²SCAN.", "conduction_edge_at": "0.83 of the way from Γ to X", "valence_edge_at": "Γ"}, "cell": {"about": "One neutral dopant in a periodic cell with the undoped lattice, so the dopants form an ordered array, all of them substitutional, with no pairs, clusters or compensating defects. It doesn't show whether so much can be dissolved, or how much of it would be active in a real sample. In particular, one neutral dopant can't form a negative DX centre by taking another's electron.", "formula": "Si215Sn", "nearest_dopants_apart_ang": 16.3, "vectors_ang": [[16.333, 0.0, 0.0], [0.0, 16.333, 0.0], [0.0, 0.0, 16.333]]}, "structure": {"method": "r²SCAN in VASP 6.6.1 (our patched build), on a k-mesh of 3×3×3, through Γ, with our own optimiser. PBEsol first relaxed 6 starts with no symmetry in a cell of 64 atoms: the dopant on its site, with its neighbours moved out or in, with a bond broken in either of two ways, and shaken. r²SCAN then relaxed the lowest few there, each with the symmetry that it nearly had, and the best once more with no symmetry and a bond stretched. The lowest, and up to three others that might be lower at this concentration, were then relaxed in this cell. A form with less symmetry is taken only if it's lower by about 0.03 eV. In r²SCAN, a dopant whose valence differs from the replaced atom's began with a moment, and unless one is given lost it, or was lower without it. A hybrid's own relaxation, which wasn't run, might trap a carrier that this leaves free.", "site": "Si site, beside 4 Si", "point_group": "-43m", "keeps_the_site's_symmetry": true, "dopant's_move_ang": 0.0, "bonds_ang": ["Si 2.532", "Si 2.532", "Si 2.532", "Si 2.532"], "the_replaced_atom's_bonds_ang": ["Si 2.357", "Si 2.357", "Si 2.357", "Si 2.357"], "atoms_near_the_dopant_ang": ["Sn 0.000 0.000 0.000", "Si -1.462 -1.462 -1.462", "Si -1.462 1.462 1.462", "Si 1.462 -1.462 1.462", "Si 1.462 1.462 -1.462", "Si -0.003 2.754 2.754", "Si 0.003 2.754 -2.754", "Si 0.003 -2.754 2.754", "Si -0.002 -2.754 -2.754", "Si 2.754 -0.003 2.754", "Si 2.754 0.003 -2.754", "Si 2.754 2.754 -0.003", "Si 2.754 -2.754 0.003", "Si -2.754 0.003 2.754", "Si -2.754 -0.002 -2.754", "Si -2.754 2.754 0.002", "Si -2.754 -2.754 -0.003"]}, "lattice_strain": {"method": "r²SCAN in VASP 6.6.1 (our patched build): the doped cell's stress, less the undoped cell's and corrected for the plane waves' cutoff and the forces left on its atoms, over the host's stiffness. This is the strain that would free the cell, to first order, averaged over the dopant's orientations. It includes the free carriers' own effect. The bands below are at the undoped lattice, and the gap's further change is the undoped host's under this strain, in r²SCAN.", "known_error": "Against measured lattices, for 17 dopants in Si, Ge, diamond, GaAs, GaSb and two oxides, the median error in the strain over the dopants' density was 0.25 Å³, or 9%, with every sign right, which passed our check. In those oxides, Nb's in SrTiO₃ was 1% too large, and Sn's in In₂O₃ 37% too small. It has no layered host.", "mean_linear_strain_percent": 0.091, "linear_strain_over_the_dopants'_density_ang3": 3.95, "gap's_further_change_eV": 0.005}, "bands": {"method": "Each method is a self-consistent run in VASP 6.6.1 (our patched build) on the structure above, with a Gaussian smearing of 0.08 eV and no spin–orbit coupling. Our own script unfolds its orbitals by projecting them on the host's Bloch states. A doped cell's band edge is where most of the weight of the host's edge state has gone, so the dopant's own states may lie in the gap beyond it. Where the dopant splits degenerate states, an edge or valley is the mean of those that fold onto one k-point of the cell. Changes are from the same cell with no dopant, and an edge's own shift is against the mean potential at the cores of the host's atoms beyond the dopant's neighbours. A share on an atom is that of the weight within all the atoms' spheres. Carriers count as free where over half of their orbital (or 35%, if that gives a whole number of them) lies on the host's few states nearest the edge, or nearly all on its nearest dozen, and the edge itself holds some. Two filled orbitals that share one such state evenly count as one. The plane waves reach 330 eV, with the PAW files Si_GW and Sn_d. The array folds host states near the conduction edge onto each other, and the dopant's self-consistent potential mixes them. The scattering potential is the root-mean-square matrix element between those that first become nearly level, about 0.00 eV from the edge and 0.39 Å⁻¹ apart, times the cell's volume. Where a second band is nearly level at the same wavevector, the mean includes the element with it too, which may be zero by symmetry. In the Born approximation the rate of scattering between them goes as its square. It isn't a mobility, and says nothing of scattering between other states. It's left out where the dopant mixes them strongly with further levels.", "known_error": "For 11 isovalent dopants in tetrahedral hosts and In₂O₃, HSE06's change of gap, with the lattice free, always had the measured sign, and a median error of 0.02 eV, or 18% (15 to 34% in the meta-GGAs). It missed our check on the differences between one host's dopants. In our tests on F in ZnO and Al in Si, a cutoff of 620 eV with finer grids moved the meta-GGAs' change of gap, Fermi level and mass by at most 1%. For Al in 54 atoms of Si, a finer k-mesh moved HSE06's by 3%, 1% and under 1%. The array's shape matters. For 147 dopants in two shapes of cell, scaled to one concentration, r²SCAN's change of gap differed by a median of 0.012 eV (28% of it), and for one in ten by over 0.04 eV, or more than its own size.", "r²SCAN, a meta-GGA": {"k_mesh": "3×3×3, through Γ", "spin": "It was run without spin.", "outcome": "It gives no free carriers.", "undoped_gap_eV": 0.779, "gap_change_eV": -0.01, "conduction_edge": {"shift_eV": 0.0, "weight_kept_percent": 100, "on_the_dopant_percent": 0.7}, "valence_edge": {"shift_eV": 0.01, "weight_kept_percent": 99, "on_the_dopant_percent": 1.3}, "gap_between_the_cell's_filled_and_empty_bands_at_the_k_points_run_eV": 0.768, "conduction_band_at_the_level_that_one_electron_for_each_dopant_would_reach": {"slope_over_the_undoped_band's": 0.99, "at_each_pair_of_k_points": [0.99, 1.0], "with_only_the_seven_nearest_put_down_to_the_array": 0.99, "with_the_array's_own_slowing": 0.99, "weight_kept_percent": 99, "on_the_dopant_percent": 0.7, "mostly_in_its_shell": "s", "on_the_replaced_atom_when_undoped_percent": 0.5}, "scattering_potential_for_electrons_eV_ang3": 7.0}, "TASK, a meta-GGA made for band gaps": {"k_mesh": "3×3×3, through Γ", "spin": "It was run without spin.", "outcome": "It gives no free carriers.", "undoped_gap_eV": 1.024, "gap_change_eV": -0.011, "conduction_edge": {"shift_eV": 0.0, "weight_kept_percent": 100, "on_the_dopant_percent": 0.7}, "valence_edge": {"shift_eV": 0.011, "weight_kept_percent": 99, "on_the_dopant_percent": 1.4}, "gap_between_the_cell's_filled_and_empty_bands_at_the_k_points_run_eV": 1.01, "conduction_band_at_the_level_that_one_electron_for_each_dopant_would_reach": {"slope_over_the_undoped_band's": 1.0, "at_each_pair_of_k_points": [0.99, 1.0], "with_only_the_seven_nearest_put_down_to_the_array": 1.0, "with_the_array's_own_slowing": 1.01, "weight_kept_percent": 99, "on_the_dopant_percent": 0.7, "mostly_in_its_shell": "s", "on_the_replaced_atom_when_undoped_percent": 0.5}, "scattering_potential_for_electrons_eV_ang3": 12.0}, "LAK, a meta-GGA made for gaps and bonding": {"k_mesh": "3×3×3, through Γ", "spin": "It was run without spin.", "outcome": "It gives no free carriers.", "undoped_gap_eV": 1.137, "gap_change_eV": -0.012, "conduction_edge": {"shift_eV": 0.0, "weight_kept_percent": 100, "on_the_dopant_percent": 0.7}, "valence_edge": {"shift_eV": 0.012, "weight_kept_percent": 99, "on_the_dopant_percent": 1.5}, "gap_between_the_cell's_filled_and_empty_bands_at_the_k_points_run_eV": 1.123, "conduction_band_at_the_level_that_one_electron_for_each_dopant_would_reach": {"slope_over_the_undoped_band's": 1.0, "at_each_pair_of_k_points": [1.0, 1.0], "with_only_the_seven_nearest_put_down_to_the_array": 1.0, "with_the_array's_own_slowing": 1.01, "weight_kept_percent": 99, "on_the_dopant_percent": 0.7, "mostly_in_its_shell": "s", "on_the_replaced_atom_when_undoped_percent": 0.5}, "scattering_potential_for_electrons_eV_ang3": 7.0}, "no_result": {"HSE06": "It wasn't run in this cell."}, "agreement": "The methods agree on the number of free carriers. At the undoped lattice the gap changes by no more than 0.01 eV in r²SCAN, and narrows in TASK and LAK."}, "run_times": ["PBEsol relaxation of a doped cell in VASP, 6 runs (64 atoms): 213 to 315 s each on 8 vCPUs (AMD EPYC, Intel Xeon).", "r²SCAN relaxation of a doped cell in VASP (64 atoms): 218 s on 16 vCPUs (AMD EPYC).", "r²SCAN relaxation of a doped cell in VASP, 3 runs (64 to 216 atoms): 790 to 2,498 s each on 32 vCPUs (AMD EPYC).", "r²SCAN bands of the doped cell in VASP (216 atoms): 2,243 s on 32 vCPUs (AMD EPYC).", "r²SCAN bands of the undoped cell in VASP (216 atoms): 1,286 s on 32 vCPUs (Intel Xeon).", "TASK bands of the doped cell in VASP (216 atoms): 2,141 s on 32 vCPUs (AMD EPYC).", "TASK bands of the undoped cell in VASP (216 atoms): 2,883 s on 32 vCPUs (AMD EPYC).", "LAK bands of the doped cell in VASP (216 atoms): 1,694 s on 32 vCPUs (Intel Xeon).", "LAK bands of the undoped cell in VASP (216 atoms): 2,364 s on 32 vCPUs (AMD EPYC).", "r²SCAN stress of the doped cell in VASP (216 atoms): 1,783 s on 32 vCPUs (AMD EPYC).", "r²SCAN stress of the undoped cell in VASP (216 atoms): 1,795 s on 32 vCPUs (AMD EPYC)."]}